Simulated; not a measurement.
{"what": "The passage of one Ca atom through monolayer 1H-MoS₂ with three empty S columns about one ring.", "series": ["Metals through monolayer 1H-MoS₂ with three empty S columns about one ring (the metal changes)", "Ca through openings in monolayer 1H-MoS₂ (the opening changes)"], "method": "Plane-wave PAW DFT in our DFT code, with a smooth cutoff about 450 eV, Gaussian smearing of 0.01 eV, a dipole correction and a search for lower electronic states at each minimum and top. Structures, and every value that names no other method, are from r²SCAN+rVV10 on Γ alone, at its own lattice constant. The values of HSE06+rVV10, rev-vdW-DF2, RPBE are single points at those structures, and not their own minima or saddles. HSE06's rVV10 has our DFT code's own fitted damping. RPBE has no dispersion. Each value under energies includes the change that r²SCAN+rVV10 gave on a Γ-centred 3×3 k-mesh. The periodic cell is neutral, with one guest, and the sheet free-standing, with no substrate, metal film or field. Energies are static, with no zero-point or thermal terms, and with collinear spin and no spin–orbit coupling.", "search": "The learned potential PET-MAD-S 1.6 proposed the structures: it dropped the atom on up to ten spots of each face (or of one, where they're alike) and put it at 16 random places in the sheet, all within 2.4 Å of the defect's middle, and relaxed 8 ways through, of which 3 had their minima relaxed in DFT. The minima and tops given here were then relaxed in r²SCAN+rVV10, with every atom free and the cell fixed, the tops by a climbing elastic band. The atom was also dropped into the widest channel in r²SCAN+rVV10 itself. The path is the lowest over all those hops, which may be joined through copies by symmetry. Hops that looked far lower than the highest weren't climbed. No path was tried on which the atom stays behind in place of one of the sheet's, so a lower route may exist. The landings and the path were chosen on the coarser k-mesh. In choosing the deepest minimum, one more within 0.15 eV of the lowest was also compared on the finer one.", "lab_check": "The barriers are unchecked, as we found no measured one for a metal's passage through a known opening. Against related measurements, mostly on supported sheets or bulk crystals, r²SCAN+rVV10 missed two of our marks. Taking a top under the free atom's energy plus 0.3 eV as passable, it gave 4 of 5 reported outcomes (3 of them inferred with DFT's help), but not the only one that was blocked, Au at bilayer silica. For K on graphene it gave a binding 46% (0.46 eV) stronger, and a height just over 7% lower, than those on graphite, against marks of 25% and 7%. It met our marks on 6 bond lengths in graphene's holes (1.2% off on average; 4 are EXAFS fits of N-doped carbon powders) and on adatoms' sites and magnetism (5 of 6 right, but not Co's site).", "known_errors": "The search can miss a lower path or minimum. A second one, with other random starts and twice the effort, moved 5 of 58 random cases' barriers by over 0.1 eV: one down by 0.4 eV (53%), and four up by 8 to 14%. Another learned potential led DFT to a barrier over 0.1 eV lower in 2 of 27 (by 4 to 5%), and to such a deeper minimum in 1 of 28 (by 7% of its binding). Cells about twice as large moved 10 barriers by 0.05 eV on average (1.5% of their mean, but 45% of the smallest), and their binding energies by up to 7%, though the cases that depend most on the k-mesh weren't among them. In 4 cases VASP, on the same structures, differed by up to 0.02 eV in the barrier (at most 8%) and up to 0.13 eV in the binding energy (29% of that one).", "definitions": "A minimum counts if the guest has pulled none of the sheet's atoms from its place and lies within 3.2 Å of the defect's axis, or else only where no other was found. A landing is the lowest such one that an atom dropped from that side relaxed into, which can lie within the sheet, or at which the proposed paths stopped at over 2.1 Å from the middle on that side, if the way from there has the same top. A barrier is the path's top over that landing, so it leaves out the energy to get away again afterwards. The binding energy is the free atom's and the empty sheet's, less that of the deepest minimum that counts, which needn't lie on the path. A height is over the sheet's middle plane, as that lies about the atom. The solid metal is fcc Ca.", "empty_sheet": {"cell": "Mo27S48", "unstrained_lattice_constant_A": 3.172, "faces_are_alike": true, "widest_straight_channel_radius_to_the_nuclei_A": 1.84, "cell_moment_muB": {"r²SCAN+rVV10": 2.0, "HSE06+rVV10": 2.0, "rev-vdW-DF2": 0.0, "RPBE": 2.0}, "highest_filled_and_lowest_empty_level_from_the_upper_vacuum_eV": {"r²SCAN+rVV10": [-5.76, -5.4], "HSE06+rVV10": [-6.04, -5.14]}, "about": "This is the lowest form that was found from starts near the plain cut. One whose atoms have hopped to other sites could be lower.", "largest_move_as_the_opening_relaxed_A": 0.34}, "free_atom_moment_muB": {"r²SCAN+rVV10": 0.0, "HSE06+rVV10": 0.0, "rev-vdW-DF2": 0.0, "RPBE": 0.0}, "energies": {"barrier_from_above_eV": {"r²SCAN+rVV10": 2.96, "HSE06+rVV10": 2.95, "rev-vdW-DF2": 3.09, "RPBE": 3.05}, "binding_energy_eV": {"r²SCAN+rVV10": 4.84, "HSE06+rVV10": 4.52, "rev-vdW-DF2": 4.51, "RPBE": 3.93}, "top_over_the_free_atom_eV": {"r²SCAN+rVV10": -1.88, "HSE06+rVV10": -1.57, "rev-vdW-DF2": -1.41, "RPBE": -0.89}, "deepest_minimum_over_the_solid_metal_eV": {"r²SCAN+rVV10": -2.6}, "top_over_the_solid_metal_eV": {"r²SCAN+rVV10": 0.36}, "deepest_minimum_over_an_adatom_on_the_perfect_sheet_eV": {"r²SCAN+rVV10": -3.07, "HSE06+rVV10": -2.98, "rev-vdW-DF2": -3.16, "RPBE": -3.18}, "top_over_an_adatom_on_the_perfect_sheet_eV": {"r²SCAN+rVV10": -0.11, "HSE06+rVV10": -0.03, "rev-vdW-DF2": -0.06, "RPBE": -0.14}}, "agreement": {"barrier_from_above": "The 4 functionals span 0.14 eV (5% of r²SCAN+rVV10's value), and agree on the sign.", "binding_energy": "The 4 functionals span 0.91 eV (19% of r²SCAN+rVV10's value), and agree on the sign.", "top_over_the_free_atom": "The 4 functionals span 0.99 eV (53% of r²SCAN+rVV10's value), and agree on the sign."}, "rates": {"about": "log₁₀ of the passages a second of an atom at the upper landing, by Arrhenius's law with an assumed, and not calculated, attempt frequency of 10¹³ per second. It leaves out getting away on the far side, and the atom's leaving by easier ways.", "at_100_C": {"r²SCAN+rVV10": -27.0, "HSE06+rVV10": -26.8, "rev-vdW-DF2": -28.7, "RPBE": -28.2, "spread_in_decades": 1.9}, "at_400_C": {"r²SCAN+rVV10": -9.2, "HSE06+rVV10": -9.1, "rev-vdW-DF2": -10.1, "RPBE": -9.8, "spread_in_decades": 1.0}}, "landing_from_above": {"height_A": 2.64, "nearest_neighbours_A": {"S": [2.88, 2.93], "Mo": [3.04, 3.18, 3.37]}, "guest_hirshfeld_moment_muB": 0.0, "guest_bader_charge_e": 1.5, "largest_move_of_a_sheet_atom_A": 0.46, "cell_moment_muB": {"r²SCAN+rVV10": 0.0, "HSE06+rVV10": 0.0, "rev-vdW-DF2": 0.0, "RPBE": 0.0}, "highest_filled_and_lowest_empty_level_from_the_upper_vacuum_eV": {"r²SCAN+rVV10": [-4.97, -4.3], "HSE06+rVV10": [-5.2, -4.12]}}, "top_of_the_path": {"height_A": 2.29, "nearest_neighbours_A": {"S": [2.7, 2.87, 2.95, 2.98], "Mo": [3.01, 3.34]}, "guest_hirshfeld_moment_muB": 0.07, "guest_bader_charge_e": 1.47, "sheet_bonds_opened": ["Mo–Mo from 2.84 to 3.54 Å", "Mo–S from 2.31 to 3.95 Å", "Mo–Mo from 2.81 to 3.53 Å", "Mo–S from 2.48 to 3.19 Å", "Mo–Mo from 2.84 to 3.83 Å"], "sheet_bonds_made": ["Mo–S from 4.70 to 2.66 Å"], "largest_move_of_a_sheet_atom_A": 2.07, "cell_moment_muB": {"r²SCAN+rVV10": 0.0, "HSE06+rVV10": 0.0, "rev-vdW-DF2": 0.0, "RPBE": 0.0}, "highest_filled_and_lowest_empty_level_from_the_upper_vacuum_eV": {"r²SCAN+rVV10": [-5.13, -4.49], "HSE06+rVV10": [-5.43, -4.42]}, "energy_of_bending_the_sheet_alone_eV": 3.46}, "lower_minimum_with_an_atom_of_the_sheet_out_of_its_place": {"under_the_deepest_that_counts_eV": 0.41, "height_A": -2.69, "from_the_axis_A": 2.36, "nearest_neighbours_A": {"S": [2.87, 2.87, 2.98], "Mo": [3.03, 3.17, 3.46]}, "sheet_bonds_opened": ["Mo–S from 2.48 to 3.98 Å", "Mo–S from 2.48 to 4.88 Å", "Mo–Mo from 2.84 to 3.37 Å"], "sheet_bonds_made": ["Mo–S from 4.59 to 2.40 Å", "Mo–S from 3.79 to 2.48 Å"]}, "path": {"about": "From above to below, in r²SCAN+rVV10, without the finer mesh. Energies count from the landing from above, and the images' include the smearing's entropy.", "steps": [{"minimum_eV": 0.0, "height_A": 2.64, "nearest_neighbours_A": {"S": [2.88, 2.93], "Mo": [3.04, 3.18, 3.37]}}, {"hop": "not climbed, as it looked far lower than the highest"}, {"minimum_eV": 0.0, "height_A": 2.64, "nearest_neighbours_A": {"S": [2.88, 2.92], "Mo": [3.04, 3.18, 3.37]}}, {"hop": "climbed", "top_eV": 2.95, "images_height_A": [2.64, 2.39, 2.33, 2.29, 2.32, 2.34, 2.12, 1.78, 1.43], "images_eV": [0.0, 0.18, 2.65, 2.95, 2.68, 2.54, 2.7, 2.7, 2.62], "images_cell_moment_muB": [0.0, 0.0, 0.0, 0.0, 0.0, 0.0, 0.0, 2.0, 2.0], "its_dips_relaxed": [{"minimum_eV": 2.54, "height_A": 2.32, "nearest_neighbours_A": {"S": [2.6, 2.79, 2.84], "Mo": [3.16, 3.33]}}]}, {"minimum_eV": 2.62, "height_A": 1.43, "nearest_neighbours_A": {"S": [2.65, 2.85], "Mo": [3.19, 3.21, 3.38, 3.5]}}, {"hop": "climbed", "top_eV": 2.79, "images_height_A": [1.43, 1.29, -0.14, -1.79, -1.86, -2.61, -2.64, -2.59, -2.64], "images_eV": [2.62, 2.79, 2.27, 1.48, 1.4, 0.01, 1.18, 0.17, 0.0], "images_cell_moment_muB": [2.0, 0.0, 0.0, 0.0, 0.0, 0.0, 2.0, 0.0, 0.0], "its_dips_relaxed": [{"minimum_eV": -0.41, "height_A": -2.69, "nearest_neighbours_A": {"S": [2.87, 2.87, 2.98], "Mo": [3.03, 3.17, 3.46]}}]}, {"minimum_eV": 0.0, "height_A": -2.64, "nearest_neighbours_A": {"S": [2.88, 2.92], "Mo": [3.04, 3.18, 3.37]}}, {"hop": "not climbed, as it looked far lower than the highest"}, {"minimum_eV": 0.0, "height_A": -2.64, "nearest_neighbours_A": {"S": [2.88, 2.93], "Mo": [3.04, 3.18, 3.37]}}], "crosses_this_far_from_the_axis_A": 1.8, "higher_paths_tops_eV": [3.91, 4.09]}, "structures": {"about": "Cartesian positions in Å, from r²SCAN+rVV10, of the guest and of 24 of the sheet's atoms about its way.", "cell": [[14.276, 8.242, 0.0], [-14.276, 8.242, 0.0], [0.0, 0.0, 17.0]], "empty": ["Mo 3.05 1.74 0.00", "S -3.13 3.54 1.55", "S -3.13 3.54 -1.55", "Mo 0.00 1.65 0.00", "Mo -1.56 4.42 0.00", "S 0.00 3.32 1.59", "S 0.00 3.32 -1.59", "Mo 1.56 4.42 0.00", "S 3.13 3.54 1.55", "S 3.13 3.54 -1.55", "Mo -3.07 -3.56 0.00", "S -1.51 -4.49 1.54", "S -1.51 -4.49 -1.54", "Mo 0.00 -3.51 0.00", "Mo -1.57 -0.68 0.00", "Mo 1.57 -0.68 0.00", "S 2.95 -1.66 1.58", "S 2.95 -1.66 -1.58", "Mo -4.66 -0.88 0.00", "S -2.95 -1.66 1.58", "S -2.95 -1.66 -1.58", "S -4.67 0.93 1.55", "S -4.67 0.93 -1.55", "Mo -3.05 1.74 0.00"], "landing_from_above": ["Ca 0.08 -2.17 2.58", "Mo 3.06 1.80 0.01", "S -3.12 3.54 1.54", "S -3.12 3.54 -1.52", "Mo 0.23 1.59 0.00", "Mo -1.54 4.41 0.01", "S 0.04 3.31 1.59", "S 0.04 3.31 -1.58", "Mo 1.57 4.45 0.01", "S 3.15 3.58 1.56", "S 3.15 3.59 -1.55", "Mo -3.11 -3.60 -0.03", "S -1.53 -4.49 1.50", "S -1.59 -4.55 -1.62", "Mo -0.09 -3.52 -0.13", "Mo -1.30 -1.05 -0.06", "Mo 1.39 -0.55 -0.07", "S 2.77 -1.58 1.58", "S 2.89 -1.62 -1.59", "Mo -4.60 -0.89 0.02", "S -2.83 -1.72 1.58", "S -2.92 -1.72 -1.61", "S -4.62 0.92 1.55", "S -4.63 0.92 -1.52", "Mo -3.03 1.73 0.01"], "top_of_the_path": ["Ca -1.95 1.08 2.28", "Mo 3.21 1.82 0.02", "S -3.15 3.66 1.49", "S -3.26 3.81 -1.72", "Mo 1.43 0.78 1.22", "Mo -1.64 4.51 -0.12", "S 0.16 2.70 1.80", "S -0.11 3.33 -1.37", "Mo 1.51 4.38 0.06", "S 3.20 3.64 1.57", "S 3.08 3.63 -1.55", "Mo -3.10 -3.57 -0.01", "S -1.55 -4.51 1.54", "S -1.57 -4.53 -1.58", "Mo -0.05 -3.57 -0.04", "Mo -1.21 -1.19 -0.06", "Mo 1.28 -1.13 -0.28", "S 2.76 -1.51 1.53", "S 3.06 -1.74 -1.70", "Mo -4.62 -0.81 -0.08", "S -2.87 -1.65 1.56", "S -2.89 -1.70 -1.61", "S -4.69 0.99 1.45", "S -4.83 0.94 -1.71", "Mo -3.32 2.00 -0.24"]}, "run_times": ["relaxation with r²SCAN+rVV10 in our DFT code (3 atoms): 6 s on 8 vCPUs (AMD EPYC).", "starting structures, relaxed by the learned potential PET-MAD-S 1.6 (75 atoms): 55 s on 4 vCPUs (AMD EPYC).", "r²SCAN+rVV10 relaxations in our DFT code, with searches for lower electronic states, 31 runs (75 to 76 atoms): 356 to 1,476 s each on 16 vCPUs (AMD EPYC, AMD EPYC 9755, Intel Xeon).", "a search for resting places and paths, by the learned potential PET-MAD-S 1.6 (76 atoms): 1,192 s on 8 vCPUs (Intel Xeon).", "r²SCAN+rVV10 climbing elastic band in our DFT code, with a search for lower electronic states at its top, 6 runs (76 atoms): 961 to 5,719 s each on 16 vCPUs (AMD EPYC, AMD EPYC 9755, Intel Xeon, Intel Xeon 6975P-C, Intel Xeon Platinum 8259CL).", "single points in our DFT code, with searches for lower electronic states, by r²SCAN+rVV10, rev-vdW-DF2, RPBE, 5 runs (1 to 76 atoms): 50 to 1,299 s each on 16 vCPUs (AMD EPYC, AMD EPYC 9755, Intel Xeon 6975P-C).", "HSE06+rVV10 single point in our DFT code, started from r²SCAN+rVV10's, with searches for lower electronic states, 3 runs (1 to 76 atoms): 21 to 83 s each on one H100.", "single points in our DFT code, with searches for lower electronic states, by r²SCAN+rVV10 (75 atoms): 833 s on 16 vCPUs (AMD EPYC 9755).", "HSE06+rVV10 single point in our DFT code, started from r²SCAN+rVV10's, with searches for lower electronic states (75 atoms): 61 s on one H200.", "r²SCAN+rVV10 relaxation of the solid metal in our DFT code (1 atoms): 23 s on 8 vCPUs (AMD EPYC)."]}